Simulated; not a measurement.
{"what": "Modifying a surface, as before an etch: added I, on bare Pt(111)", "coverage": "4 I atoms in the cell, which is 5.0 per nm², or 1/3 for each (1×1) cell of the unreconstructed face", "series": "The coverage changes, through 1, 3, 4, 6 and 9 in the cell.", "method": "Plane-wave PAW DFT in our DFT code, with a smooth cutoff centred on 570 eV, a shifted 4×4 mesh, a dipole correction, and Gaussian smearing of 0.2 eV, extrapolated to zero. Slabs and gases were relaxed in r²SCAN+rVV10. RPBE and rev-vdW-DF2 are single points on the r²SCAN+rVV10 structures and lattice, and of those only rev-vdW-DF2 has dispersion. The cell keeps the untreated lattice, so a modified layer can be strained. Energies have no zero-point, thermal or spin–orbit terms, and none is a barrier. Each slab's energy had a search for lower electronic states, spin-polarised ones included. Each gas is the lowest of a few shapes, in each functional's own lowest spin, which needn't be the measured ground state.", "starting_surface": "Pt₆₀, over 80.1 Å². The slab was cut from the bulk crystal, with 5 atomic layers. The lowest 2 are held at the bulk's places.", "search": "Basin hopping with short anneals, on the learned potentials PET-MAD-XS and PET-MAD-S (1.6), which have no spin, tried 9,438 structures, with the added atoms on the surface, in its bonds and beneath it. The lowest structures with other added elements were also tried here, first on a learned potential. The surface's own atoms could move, but none was added or lost. A structure didn't count if a molecule had come off, if two like added atoms had bonded, if one lay among the held atoms, or if it stood over 6 Å above the starting top. DFT calculated 12 of them and relaxed 5, with PET-MAD-S choosing the optimiser's steps. The lowest in this cell needn't be the real surface's form, nor one that it can reach.", "known_errors": "This kind's check against measurements passed for structures, and missed for energies and levels. In r²SCAN+rVV10, 25 bond lengths of adatoms on metals, Si and Ge were off by a mean 1.3% (0.03 Å), and the commonest site was right in all 30 layers, though for I on Ni(100) the lowest structure was a rebuilt one, and not the measured overlayer. It overbound H, O, Cl and I on metals by a mean 12% of the bond to the free atom (0.41 eV in 14 cases, against a mark of 8%), and by 28% in the four with a halogen. On those 14, rev-vdW-DF2 erred by 12% and RPBE by 5%. They take the lowest calculated coverage, which can be below the measured one. In r²SCAN+rVV10, eight changes of a work function, ionisation energy or electron affinity were off by a mean 38% (0.51 eV, against a mark of 25%), and 11 of 12 measured signs were right. The largest error was 87% (2.6 eV), for O on diamond, where the search found a rebuilt layer that the real surface needn't have. Against nine measured enthalpies of reactions among main-group gases, the bare electronic energies were off by a mean 2% (0.16 eV) in r²SCAN+rVV10, 8% in RPBE, 5% in rev-vdW-DF2 and 2% in HSE06. Against four of tungsten's fluorides, which also lack spin–orbit coupling, r²SCAN+rVV10 overbound by a mean 7% (0.9 eV). Removal energies haven't been checked against measurements, and aren't etch rates. They can jump by several eV between coverages, with how well the hole heals. Of about 1,600 whose remaining atoms another calculation also reached, a fifth were over 10% lower with the rest in its lowest known form. RPBE's removal energies can be far below the others'. In one test each on Si, TiN and HfO₂, relaxing the slabs in RPBE at its own volume raised them by 1, 5 and 19% (up to 0.65 eV), which closed under a fifth of that difference. A second search, twice as hard and from another seed, ended over 0.05 eV a cell above or below the first in 3 of 78 plain overlayers, and in 33 of 76 rebuilt layers. Those 33 differed by a median 3% of the mean reaction energy (0.04 eV), and four by over 10%. On the same structures and one k-point, VASP differed from our DFT code by a mean 0.7% in both 173 reaction energies (0.01 eV) and 100 removal energies (0.03 eV).", "doubts": ["Some of these results are doubtful; see the notes after them."], "lowest_structure_in_r²SCAN+rVV10": "The added atoms lie on the surface, and break none of its back bonds.", "reaction_energies_eV (negative is downhill)": [{"reaction": "1/2 I₂(g) → I(surface)", "mean_from_the_starting_surface": {"r²SCAN+rVV10": -1.88, "RPBE": -0.94, "rev-vdW-DF2": -1.64}, "methods_on_its_sign": "they agree", "mean_from_3_to_4_in_the_cell": {"r²SCAN+rVV10": -1.73, "RPBE": -0.63, "rev-vdW-DF2": -1.45}}, {"reaction": "I(g) → I(surface)", "mean_from_the_starting_surface": {"r²SCAN+rVV10": -2.93, "RPBE": -1.93, "rev-vdW-DF2": -2.76}, "methods_on_its_sign": "they agree"}, {"reaction": "HI(g) → I(surface) + 1/2 H₂(g)", "mean_from_the_starting_surface": {"r²SCAN+rVV10": -1.83, "RPBE": -0.9, "rev-vdW-DF2": -1.63}, "methods_on_its_sign": "they agree"}], "taking_off_an_atom": {"about": "The energy to take one atom of the surface into the gas, alone or with ligands from within 5 Å. PET-MAD-S ranked up to 12 unlike atoms that have enough within that reach, mostly with only their own and the nearest others, and DFT relaxed what the easiest of those left behind. That had no further search, so each value is an upper bound on its reaction's energy in this cell. A lone atom was taken from a modified site. Bonds and moves are net changes, since a like atom can drop into the hole. Only these products were tried.", "from_this_surface": [{"leaves_as": "Pt(g)", "its_unpaired_electrons_in_r²SCAN+rVV10": 2, "energy_eV": {"r²SCAN+rVV10": 6.55, "RPBE": 5.01, "rev-vdW-DF2": 6.32}, "methods_on_the_sign": "they agree", "bonds_cut": {"Pt–Pt": 9, "Pt–I": 1}, "atoms_tried": 1, "largest_move_of_the_rest_Å": 0.21}, {"leaves_as": "PtI₂(g)", "its_unpaired_electrons_in_r²SCAN+rVV10": 2, "energy_eV": {"r²SCAN+rVV10": 6.4, "RPBE": 3.45, "rev-vdW-DF2": 5.74}, "methods_on_the_sign": "they agree", "bonds_cut": {"Pt–Pt": 9, "Pt–I": 5}, "its_ligands": "It had 1 of its 2 ligands, and took 1 from other atoms.", "atoms_tried": 1, "largest_move_of_the_rest_Å": 0.19, "with_the_rest_in_its_lowest_known_form": {"about": "Another calculation reached a lower structure of the remaining atoms, by taking PtI₄ off the surface with added I (6 in the cell), in another structure of that surface. Getting there from this one may take several hops, which weren't calculated.", "energy_eV": {"r²SCAN+rVV10": 6.15, "RPBE": 3.2, "rev-vdW-DF2": 5.54}}}, {"leaves_as": "PtI₄(g)", "its_unpaired_electrons_in_r²SCAN+rVV10": 2, "energy_eV": {"r²SCAN+rVV10": 9.12, "RPBE": 4.85, "rev-vdW-DF2": 7.96}, "methods_on_the_sign": "they agree", "bonds_cut": {"Pt–I": 11, "Pt–Pt": 9}, "its_ligands": "It had 1 of its 4 ligands, and took 3 from other atoms.", "atoms_tried": 1, "largest_move_of_the_rest_Å": 0.11, "doubts": ["Some of these results are doubtful; see the notes after them."], "notes_on_the_results": {"doubts": ["It's magnetic in r²SCAN+rVV10 (10.6 μB over all atoms) but hardly or not at all in RPBE, so that may be r²SCAN's known excess of magnetism."]}}], "from_the_starting_surface": [{"leaves_as": "Pt(g)", "its_unpaired_electrons_in_r²SCAN+rVV10": 2, "energy_eV": {"r²SCAN+rVV10": 7.4, "RPBE": 5.82, "rev-vdW-DF2": 7.03}, "methods_on_the_sign": "they agree", "bonds_cut": {"Pt–Pt": 9}, "atoms_tried": 1, "largest_move_of_the_rest_Å": 0.11, "doubts": ["Some of these results are doubtful; see the notes after them."], "notes_on_the_results": {"doubts": ["It's magnetic in r²SCAN+rVV10 (11.0 μB over all atoms) but hardly or not at all in RPBE, so that may be r²SCAN's known excess of magnetism."]}}]}, "the_modified_layer": {"about": "All in r²SCAN+rVV10, as means over each group. For the surface's own atoms, two numbers are the values before and after the modification. Bonds are judged by distance. A back bond joins two of the starting surface's atoms, other than H and terminal groups, and counts as broken once it's 25% longer or another atom has gone into it. ICOHP (more negative for a stronger covalent bond, and not a bond energy) and the bond order ICOBI come from our DFT code's own, still provisional projection, and compare only between bonds of the same elements. Bader's charges are left out where their basins are in doubt. Löwdin's depend on the projection, and show only trends.", "added_atoms": [{"atoms": "4 I, bonded to 3 Pt, in an fcc hollow", "height_over_those_Å": 2.16, "Bader_charge_e": 0.02, "Löwdin_charge_e": -0.01, "I–Pt": {"length_Å": 2.725, "ICOHP_eV": -1.57, "ICOBI": 0.27}}], "lowest_and_highest_added_atom_over_the_starting_top_Å": [2.17, 2.17], "mean_distance_to_the_nearest_like_added_atom_Å": {"I": 4.81}, "the_surface's_atoms": [{"atoms": "12 Pt, bonded to 1 I of the added atoms", "rise_Å": 0.01, "Bader_charge_e": [-0.05, -0.03], "change_of_Löwdin_charge_e": 0.06, "size_of_the_Hirshfeld_moment_μB": [0.18, 0], "back_bonds_an_atom": {"before": 9.0, "kept": 9.0}, "kept_back_bonds": {"to": "Pt", "length_Å": [2.782, 2.781], "ICOHP_eV": [-1.08, -1.04], "ICOBI": [0.184, 0.162]}}], "broken_back_bonds_in_the_cell": 0, "the_cell's_net_and_summed_absolute_moments_μB": {"before": [14.55, 14.5]}}, "levels_eV": {"work_function_before_and_after": {"r²SCAN+rVV10": [5.79, 4.45], "RPBE": [5.5, 4.2], "rev-vdW-DF2": [5.93, 4.49]}, "its_change": {"r²SCAN+rVV10": -1.34, "RPBE": -1.3, "rev-vdW-DF2": -1.44}}, "other_structures": {"others_that_r²SCAN+rVV10_relaxed_to_within_0.01_to_0.2_eV_a_cell": 1, "some_with_other_sites_or_bonds (which needn't be the next lowest)": [{"r²SCAN+rVV10_energy_above_this_one_eV_a_cell": 0.28, "added_atoms": "4 I bonded to 3 Pt, in an hcp hollow. Broken bonds of the surface's own: 0."}, {"r²SCAN+rVV10_energy_above_this_one_eV_a_cell": 0.92, "added_atoms": "4 I bonded to 3 Pt. Broken bonds of the surface's own: 12. New ones: 12."}]}, "structure": {"about": "Relaxed in r²SCAN+rVV10, in Cartesian Å, and without its 36 deepest atoms.", "cell": [[9.615, 0.0, 0.0], [-4.807, 8.327, 0.0], [0.0, 0.0, 29.0]], "added": ["I 7.21 1.38 13.22", "I 2.40 1.38 13.22", "I 4.81 5.54 13.22", "I 0.00 5.54 13.22"], "others": ["Pt -0.83 4.11 11.06", "Pt 1.57 8.28 11.06", "Pt -3.24 8.28 11.06", "Pt -3.16 5.55 11.06", "Pt -0.83 6.98 11.06", "Pt 4.06 1.38 11.06", "Pt 1.65 5.55 11.06", "Pt -0.75 1.38 11.06", "Pt 1.57 2.82 11.06", "Pt 3.98 4.11 11.06", "Pt 6.38 2.82 11.06", "Pt 3.98 6.98 11.06", "Pt 0.81 6.95 8.77", "Pt -1.60 2.79 8.77", "Pt -4.00 6.95 8.77", "Pt -1.62 5.55 8.77", "Pt -1.60 8.31 8.77", "Pt 3.21 2.79 8.77", "Pt 0.78 1.38 8.77", "Pt 0.81 4.15 8.77", "Pt 5.59 1.39 8.77", "Pt 3.19 5.55 8.77", "Pt 3.21 8.31 8.77", "Pt 5.61 4.15 8.77"]}, "notes_on_the_results": {"doubts": ["Of the starting surface: It's magnetic in r²SCAN+rVV10 (14.5 μB over all atoms) but hardly or not at all in RPBE, so that may be r²SCAN's known excess of magnetism."]}, "run_times": ["r²SCAN+rVV10 relaxation of the starting surface in our DFT code, with other functionals' single points (60 atoms): 2,117 s on 16 vCPUs (AMD EPYC).", "r²SCAN+rVV10 relaxations of a gas in our DFT code, with other functionals' single points, 7 runs (1 to 5 atoms): 29 to 3,407 s each on 8 vCPUs (AMD EPYC).", "relaxations with the treatment undone, on the learned potential PET-MAD-S (1.6): 12 s on 32 vCPUs (AMD EPYC).", "r²SCAN+rVV10 relaxations of the surfaces that products leave behind, in our DFT code, with other functionals' single points, 2 runs (59 atoms): 1,170 to 3,557 s each on 32 vCPUs (AMD EPYC).", "basin hopping on the learned potentials PET-MAD-XS and PET-MAD-S (1.6), 2 runs (64 atoms): 584 to 931 s each on 16 vCPUs (AMD EPYC).", "r²SCAN+rVV10 relaxations of a coverage's candidates in our DFT code, with other functionals' single points (64 atoms): 5,807 s on 32 vCPUs (AMD EPYC).", "relaxations with a learned potential, and not DFT (64 atoms): 2 s on one shared H100."]}